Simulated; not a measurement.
{"formula": "Sr4Ce3PuN8", "space_group": "R-3m", "property": "electric field gradients and quadrupole couplings", "method": {"name": "r²SCAN", "program": "dft", "known_error": "In our tests on 74 crystals, none a known magnet or with a U, 83 quadrupole couplings lay typically 10% from the measured ones, but small ones can be far off, and in four salts with nearly degenerate d orbitals Fe's Mössbauer splittings were mostly 1.6 to 3 times too large."}, "notes": ["The gradients are for atoms at rest. Vzz is the tensor's principal value of largest size. A coupling is the size of eQVzz/h, for the isotope's tabulated quadrupole moment Q (Stone, IAEA, INDC(NDS)-0833, 2021). A site's number counts its element's sites in the structure's order.", "Spin–orbit coupling is left out, which can move the gradients at and beside Ce and Pu. In our tests it moved some heavy elements' by next to nothing, and Bi's in Bi₂Se₃ by over half.", "The remaining notes are on the crystal's structure and ground state.", "A partly filled 5f shell has several states in r²SCAN, and a calculation can end in one that is up to 0.1 eV per atom above the lowest, with another gap and another ranking of the magnetic orders.", "r²SCAN puts the filled 5f levels of plutonium too high and the empty ones too low, so the real gap may be much wider than r²SCAN's.", "r²SCAN can choose the wrong magnetic order, or give one to a crystal that really has none."], "caution": "The crystal's structure or ground state is in some doubt; see the notes after the results.", "structure": {"cell": {"a": 7.246, "c": 17.944}, "sites": [["Sr", "3a", 0, 0, 0], ["Sr", "9e", 0.5, 0, 0], ["Ce", "9d", 0.5, 0, 0.5], ["Pu", "3b", 0, 0, 0.5], ["N", "6c", 0, 0, 0.2356], ["N", "18h", 0.1646, 0.8354, 0.5688]], "relaxed_in": "r²SCAN", "starting_structure": "a calculated one from the Alexandria database"}, "values": {"sites": {"Sr1": {"Vzz_1e21_V_per_m2": -6.01, "asymmetry": 0.16, "isotope": "87Sr", "quadrupole_coupling_size_MHz": 44.3, "highest_NQR_line_MHz": 7.37}, "Sr2": {"Vzz_1e21_V_per_m2": -6.74, "asymmetry": 0.03, "isotope": "87Sr", "quadrupole_coupling_size_MHz": 49.7, "highest_NQR_line_MHz": 8.28}, "Ce": {"Vzz_1e21_V_per_m2": null}, "Pu": {"Vzz_1e21_V_per_m2": null}, "N1": {"Vzz_1e21_V_per_m2": 0.92, "asymmetry": 0.11, "Vzz_axis": "along c", "isotope": "14N", "quadrupole_coupling_size_MHz": 0.455, "highest_NQR_line_MHz": 0.353}, "N2": {"Vzz_1e21_V_per_m2": 0.86, "asymmetry": 0.41, "isotope": "14N", "quadrupole_coupling_size_MHz": 0.426, "highest_NQR_line_MHz": 0.363}}}, "ground_state": {"method": "r²SCAN", "program": "dft", "energy_above_hull_meV_per_atom": 7, "magnetic_order": "ferromagnetic", "kind_of_order_is_decided_in_this_method": false}, "notes_on_the_results": {"notes": ["In 10²¹ V/m², Vzz comes out as +18.2 (asymmetry 0.16) at Ce and +39.9 (asymmetry 0.19) at Pu. That isn't given as a value, since the f shell may be partly filled, and this calculation can't be relied on for which of its orbitals are filled.", "By Löwdin's projections, N1's p orbital along the axis of Vzz holds 1.35 electrons, and the two across it 1.37 each on average; N2's p orbital along the axis of Vzz holds 1.35 electrons, and the two across it 1.37 each on average. These counts move charge from anions to cations, so they compare only between sites with like neighbours, and to about 0.03 electron. In our tests an imbalance of under 0.2 electron followed the gradient poorly.", "The gradients are those of the magnetic state, whose order, uneven filling of the orbitals or slight distortion can give a site a gradient or an asymmetry that the structure's symmetry forbids. Where it makes a site's atoms differ, the largest is given. Vzz runs from +0.63 to +0.86 at N2, from −6.74 to −6.50 at Sr2 and from +17.4 to +18.2 at Ce. An NQR line leaves out the hyperfine field of that order, which would split it.", "The remaining notes are on the crystal's structure and ground state.", "The ground state's moments on plutonium are the spins alone, without the orbital moments that spin–orbit coupling brings. The real moments on plutonium, and their order, may be quite different, or they may vanish.", "The magnetic order is undecided, since an order that lay near or below parallel spins in rougher runs has no final run on this structure.", "A distortion to a lower symmetry shifts atoms by up to 0.03 Å, which is averaged out in the structure that is given."]}, "run_times": {"this_property": ["r²SCAN single point with electric field gradients (32 atoms, 72 k-points, spin-polarised): 2.8 min on 16 vCPUs (Intel Xeon).", "r²SCAN single point (32 atoms, 72 k-points, spin-polarised): 3.5 min on 16 vCPUs (Intel Xeon).", "Together these used 1.7 vCPU-hours."]}}